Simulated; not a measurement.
{"formula": "SmCuCd", "space_group": "P-62m", "property": "electron–phonon coupling and superconductivity", "method": {"name": "Harmonic phonons and their coupling to the electrons by linear response in r²SCAN, without spin–orbit coupling, and then the isotropic Eliashberg equations, with an assumed μ* of 0.13, the conventional value (arXiv:cond-mat/9604124), which we take at the phonons' root mean square energy", "program": "our DFT code", "known_error": "In our tests on 39 superconductors it gave 0.3 to 5.5 times the measured transition temperature, and typically 1.3 times, on 20 its λ was typically 1.5 times the value inferred from experiment, and a few metals that hardly superconduct, or don't, got transitions of up to 12 K, but no crystal in those tests has 4f moments."}, "notes": ["The mesh of phonons stands for a supercell 12 Å wide. The electrons' smearing of 0.4 eV, with which the phonons were calculated, can hide a weak charge-density wave. For the sums over the Fermi surface, the phonons and their coupling were interpolated onto a much denser mesh.", "The 4f moments of Sm, which would break the pairs and could remove any transition, are left out.", "Our own script gets the gap at 0 K, which is Δ and not 2Δ, from the isotropic transition by Mitrović's fit, the coherence length from that gap, and the penetration depth from λ and the plasma energy, as means over directions for a crystal without defects.", "The remaining notes are on the crystal's structure and ground state.", "Sm is calculated as trivalent, with its 4f electrons held in the core, so their moment and levels are left out. Its PAW file is pslibrary's, regenerated with an added f projector that was set by agreement with VASP."], "caution": "Some of these results are doubtful; see the notes after them.", "structure": {"cell": {"a": 7.475, "c": 3.995}, "sites": [["Sm", "3f", 0.4137, 0, 0], ["Cu", "1a", 0, 0, 0], ["Cu", "2d", "1/3", "2/3", 0.5], ["Cd", "3g", 0.7543, 0, 0.5]], "relaxed_in": "r²SCAN", "starting_structure": "a calculated one from the Materials Project"}, "values": {"electron_phonon_coupling_lambda": 0.5, "lambda_by_the_element_that_moves": {"Sm": 0.22, "Cu": 0.12, "Cd": 0.16}, "three_lowest_branches_share_of_lambda_percent": 24, "most_strongly_coupled_share_of_the_zone_that_gives_half_of_lambda_percent": 45, "superconducting_temperature_without_4f_moments_K": 0.76, "superconducting_temperature_at_other_mu_star_without_4f_moments_K": {"0.10": 1.3, "0.16": 0.39}, "superconducting_temperature_anisotropic_without_4f_moments_K": 0.81, "superconducting_temperature_by_mcmillans_formula_without_4f_moments_K": 0.86, "superconducting_temperature_by_allen_and_dynes_formula_without_4f_moments_K": 0.88, "superconducting_gap_without_4f_moments_meV": 0.12, "london_penetration_depth_without_4f_moments_nm": 61, "coherence_length_without_4f_moments_nm": 520, "sommerfeld_coefficient_with_phonon_enhancement_mJ_per_K2_per_mol_of_formula_units": 7.5, "states_of_both_spins_at_fermi_level_per_eV_per_atom": 0.7, "plasma_energy_eV": 4.0, "root_mean_square_fermi_speed_1e6_m_per_s": 0.43, "coupling_weighted_logarithmic_mean_phonon_energy_meV": 9.7, "coupling_weighted_root_mean_square_phonon_energy_meV": 11, "lambda_times_mean_square_phonon_energy_meV2": 64, "phonon_energy_below_which_half_of_lambda_lies_meV": 9.7, "highest_phonon_energy_meV": 23}, "ground_state": {"method": "r²SCAN", "program": "our DFT code", "energy_above_hull_meV_per_atom": 1, "magnetic_order_without_4f_moments": "none"}, "notes_on_the_results": {"notes": ["The anisotropic transition temperature is from equations that let the gap vary over the Fermi surface, and follow the density of states away from the Fermi level. At a quarter of that temperature, the middle 90% of the states at the Fermi level have gaps of 0.100 to 0.141 meV, a spread of 34% of their mean. With a transition under 1 K, that spread is unsure, and isn't among the values.", "With an eighth of the points on the mesh for the Fermi surface, λ comes out within 1%, and the transition within 0.1 K. The full mesh's density of states is within 3% of the converged one. The phonons' own mesh wasn't refined. At q = (0, 0, 0.5) and q = (0.5, 0, 0.5) in the reciprocal axes of the cell that is given, where a distortion would double the primitive cell, the phonons are merely interpolated, so an instability there could be missed."]}, "run_times": {"this_property": ["Our DFT code, r²SCAN single point, 2 runs (9 atoms): 14 s (54 k-points) and 46 s (588 k-points) on 4 vCPUs (Intel Xeon).", "Our DFT code, r²SCAN relaxation (9 atoms, 250 k-points, 4 steps): 38 s on 4 vCPUs (Intel Xeon).", "Our DFT code, r²SCAN DFPT electron–phonon coupling with its ground state, Boltzmann resistivity and Eliashberg equations (9 atoms, 324 k-points, 12-point q-mesh, 6,144-point fine k- and q-mesh): 9.5 min on 60 vCPUs (AMD EPYC).", "Together these used 9.6 vCPU-hours."]}}